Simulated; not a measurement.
{"property": "formation energy and charge levels of a defect in a 2D semiconductor or insulator", "host": "monolayer WS₂ (2H)", "formula": "WS2", "defect": "Cd on a site of W", "symbol": "Cd_W", "series": ["Atoms on a site of W, in monolayer WS₂, with what is put in changing", "Monolayers with Cd on the site of a cation, with the host changing"], "method": "Plane-wave PAW DFT in our DFT code, on a free-standing monolayer that repeats only in its plane, with no symmetry and no vibrations. r²SCAN+rVV10 made 63 rough relaxations in a cell of 48 sites at one k-point, from different sites, remade bonds, random moves and net spins, and from the lowest neutral shapes among 120 relaxations in the learned potential PET-MAD and in another. r²SCAN+rVV10 relaxed the lowest few at each charge in the main cell of 108 sites at Γ, and HSE06, which has no dispersion here, relaxed the lowest few of those, and each charge's shape at the next. r²SCAN+rVV10 also tried HSE06's lowest. rev-vdW-DF2 relaxed only r²SCAN+rVV10's lowest, or failing that HSE06's. Each of these three functionals has its own lattice, which is held. Forces were brought under 0.025 eV/Å. The charges from −2 to +2 were tried. The screened hybrid is a single point on HSE06's structure. It is r²SCAN with a share of exact exchange that follows the sheet's calculated screening, from 7% at short range to 100% at long range. Spin–orbit coupling is only in the values that name it, which are single points with any moment along the normal. Each listed charge's lowest state in the main cell was tested by our DFT code's search for lower electronic states. A charged cell is corrected to a lone defect by our own form of the dielectric-slab correction (after Komsa and others, Phys. Rev. X 4, 031044), with r²SCAN+rVV10's static polarisabilities and the far atoms' potentials.", "lab_check_and_known_error": "This kind missed its lab check for levels, sites and ionisation energies, and passed it for the type of doping. The levels were measured by tunnelling in Mo and W dichalcogenides on substrates, while these sheets are free, and are themselves uncertain by 0.1 to 0.35 eV. With spin–orbit shifts added, HSE06's one-electron levels missed 21 measured depths by 0.30 eV on average (14% of the gap, against a mark of 10%), mostly by being shallower, and ordered 87% of clearly different pairs rightly. Its charge transition levels missed 12 by 0.29 eV (15%), the screened hybrid's by 0.27 (14%), and both ordered only 55% rightly. HSE06 had the measured type of doping in 24 of 26 cases, and the site, shape or spin in 10 of 14, some of them measured on thicker crystals, and two hosts' ionisation energies missed by 3% on average. Before doubtful measurements were set aside those were 25 of 29, 10 of 15 and, for three hosts, 6%. No formation energy was checked against a measurement. In r²SCAN+rVV10, and mostly in Mo and W dichalcogenides, a cell about twice as large moved formation energies and levels by 0.02 eV on average (under 1% of the mean energy or gap), though a shallow carrier's can move by 0.2. In that functional VASP repeated 49 formation energies to 0.02 eV on average (0.7% of their mean size), and 99 levels to under 0.01 eV (0.3% of the gap). In 59 cases from across this kind, a search with three times the starts found an HSE06 state that was over 0.1 eV lower (4% of a typical gap) at 10 of 195 charges, by up to 0.85 eV, though at none in a Mo or W dichalcogenide.", "definitions": "A defect counts as named while its guests stay near their sites and no other atom leaves its own by most of a bond. Other defects of the same atoms, such as swaps, weren't searched in full. Charge transition levels are thermodynamic, between the lowest shapes and spins found at each charge, and include the weakly screened energy of charging a sheet in vacuum. Of the band gaps, only the screened hybrid's and G₀W₀'s have that energy too, so a level just beyond another method's edge (a negative depth) can be inside a free sheet's gap. The screened hybrid's depths can be a few tenths of an eV too large, as its gap is mostly wider than G₀W₀'s and lacks spin–orbit coupling. A substrate or a dielectric would narrow the gap, and make donors and acceptors shallower. A carrier spreads over the cell if its mean weight on the outer half of the atoms is over 60% of that on all. A charge that is only such a carrier isn't counted, and a method that doesn't hold a charge has no value for its levels. A defect that is positive at mid-gap acts as a donor, and one that is negative as an acceptor, while a neutral one may still be a deep trap. There two charges are given where a level lies within 0.1 eV, and a neutral defect's spread carrier counts as given up. The screening length is 2π times the in-plane polarisability. One-electron levels are Kohn–Sham eigenvalues above that method's valence band, aligned by the far atoms with no charge correction. They're among the ten bands on either side of the last filled one, less those that spread over the cell. Without spin or spin–orbit coupling each holds two electrons. HSE06's solid reservoirs have r²SCAN+rVV10's cells, which are scaled to its own minimum unless they hold layers, chains or molecules. In a limit that is rich in one of the host's elements, the monolayer sets the other's, and no further compound is considered. A method in which the monolayer is unstable against its elements has no such limits. Heights count from the bent sheet, and nearest atoms are in Å from the defect's middle, with z along the normal. Moments are Hirshfeld's. A small v is a vacancy.", "notes": ["Cd_W(0) has another spin within 0.05 eV in HSE06, so its spin is undecided.", "Cd_W(0) ended with other moments in r²SCAN+rVV10 with spin–orbit coupling than it started with.", "Cd_W(-1) has another spin within 0.05 eV in HSE06, so its spin is undecided.", "Cd_W(-2) has opposed moments in HSE06, which favours them, so it may be a broken-symmetry stand-in for the true spin state. Its largest moment is 0.3 μB there, and 0.0 in r²SCAN+rVV10, where a search found a state only 13 meV lower, probably with moments.", "In HSE06 the level to the charge +2 lies well inside the valence band, and isn't listed."], "host_values": {"lattice_constants_Å": {"HSE06": [3.159], "r²SCAN+rVV10": [3.17], "rev-vdW-DF2": [3.173]}, "bonds_in_HSE06_Å": {"W–S": [2.4]}, "band_gap_eV": {"HSE06": 2.36, "screened hybrid": 2.93, "r²SCAN+rVV10": 1.97, "rev-vdW-DF2": 1.86, "r²SCAN+rVV10 with spin–orbit coupling": 1.71, "G₀W₀ from r²SCAN, on HSE06's structure": 2.7}, "valence_band_from_the_vacuum_eV": {"HSE06": -6.11, "screened hybrid": -6.43, "r²SCAN+rVV10": -5.95, "rev-vdW-DF2": -5.93, "r²SCAN+rVV10 with spin–orbit coupling": -5.72}, "static_screening_length_in_r²SCAN+rVV10_Å": 37.7, "formation_energy_eV_per_formula_unit": {"HSE06": -2.74, "r²SCAN+rVV10": -2.55, "rev-vdW-DF2": -2.49}}, "formation_energy_when_neutral_eV": {"from hcp Cd and bcc W": {"HSE06": 6.3, "r²SCAN+rVV10": 5.69, "rev-vdW-DF2": 5.75}, "on the two limits": "They are lower bounds, since a guest's own compounds with the host's elements may form first, which can raise them by several eV.", "W-rich, with Cd from hcp Cd": {"HSE06": 6.3, "r²SCAN+rVV10": 5.69, "rev-vdW-DF2": 5.75}, "S-rich, with Cd from hcp Cd": {"HSE06": 3.55, "r²SCAN+rVV10": 3.14, "rev-vdW-DF2": 3.26}}, "charge_with_the_Fermi_level_at_mid_gap": {"HSE06": "0", "screened hybrid": "0", "r²SCAN+rVV10": "0", "rev-vdW-DF2": "0"}, "charges_stable_within_the_gap": {"HSE06": [1, 0, -1], "screened hybrid": [1, 0, -1, -2]}, "charge_transition_levels": [{"transition": "(+1/0)", "from_the_vacuum_eV": {"HSE06": -5.81, "screened hybrid": -5.83, "r²SCAN+rVV10": -5.82, "rev-vdW-DF2": -5.84, "r²SCAN+rVV10 with spin–orbit coupling": -5.76}, "above_the_valence_band_eV": {"HSE06": 0.3, "screened hybrid": 0.6, "r²SCAN+rVV10": 0.13, "rev-vdW-DF2": 0.09, "r²SCAN+rVV10 with spin–orbit coupling": -0.04}, "below_the_conduction_band_eV": {"HSE06": 2.06, "screened hybrid": 2.33, "r²SCAN+rVV10": 1.85, "rev-vdW-DF2": 1.78, "r²SCAN+rVV10 with spin–orbit coupling": 1.75}}, {"transition": "(0/-1)", "from_the_vacuum_eV": {"HSE06": -4.8, "screened hybrid": -4.82, "r²SCAN+rVV10": -4.79, "rev-vdW-DF2": -4.84, "r²SCAN+rVV10 with spin–orbit coupling": -4.78}, "above_the_valence_band_eV": {"HSE06": 1.31, "screened hybrid": 1.61, "r²SCAN+rVV10": 1.17, "rev-vdW-DF2": 1.09, "r²SCAN+rVV10 with spin–orbit coupling": 0.94}, "below_the_conduction_band_eV": {"HSE06": 1.05, "screened hybrid": 1.32, "r²SCAN+rVV10": 0.81, "rev-vdW-DF2": 0.77, "r²SCAN+rVV10 with spin–orbit coupling": 0.77}}, {"transition": "(-1/-2)", "from_the_vacuum_eV": {"HSE06": -3.68, "screened hybrid": -3.71, "r²SCAN+rVV10": -3.72, "rev-vdW-DF2": -3.85, "r²SCAN+rVV10 with spin–orbit coupling": -3.71}, "above_the_valence_band_eV": {"HSE06": 2.44, "screened hybrid": 2.73, "r²SCAN+rVV10": 2.23, "rev-vdW-DF2": 2.08, "r²SCAN+rVV10 with spin–orbit coupling": 2.02}, "below_the_conduction_band_eV": {"HSE06": -0.08, "screened hybrid": 0.2, "r²SCAN+rVV10": -0.25, "rev-vdW-DF2": -0.22, "r²SCAN+rVV10 with spin–orbit coupling": -0.31}}], "agreement_of_the_methods": "HSE06, r²SCAN+rVV10 and rev-vdW-DF2 agree on the sign of the formation energy from the elements, and span 0.61 eV, or 10% of the largest. HSE06, screened hybrid, r²SCAN+rVV10 and rev-vdW-DF2 agree on its charge at mid-gap. From the vacuum, the 4 functionals' (+1/0) levels span 0.03 eV, or 1% of HSE06's gap. From the vacuum, the 4 functionals' (0/-1) levels span 0.05 eV, or 2% of HSE06's gap. From the vacuum, the 4 functionals' (-1/-2) levels span 0.17 eV, or 7% of HSE06's gap.", "states": [{"charge": 1, "method": "HSE06", "net_spin_μB": 1, "structure": "One Cd lies on a site of W, with 6 S at 2.60 (×5) and 2.62 Å and 6 W at 3.25 (×4) and 3.29 (×2) Å.", "largest_moments_μB": ["W 0.28", "W 0.28", "W 0.07", "W 0.07"], "Bader_charges_e": ["Cd +0.89"], "one_electron_levels_in_the_gap_eV": {"HSE06": ["0.28: up, filled, 61% on W, 37% on S", "0.85: up, empty, 57% on W, 39% on S", "1.15: up, empty, 60% on W, 37% on S", "2.19: up, empty, 75% on W, 25% on S", "0.89: down, empty, 58% on W, 39% on S", "0.99: down, empty, 60% on W, 37% on S", "1.46: down, empty, 61% on W, 35% on S"], "r²SCAN+rVV10 with spin–orbit coupling": ["0.07: filled", "0.35 (×2): empty", "0.52: empty", "0.57: empty", "0.80: empty", "1.54: empty"]}, "charge_correction_eV": 0.74, "nearest_atoms": ["Cd 0.00 0.00 0.00", "S 0.03 2.05 1.60", "S 0.03 2.05 -1.60", "S 1.79 -1.00 1.60", "S 1.79 -1.00 -1.60", "S -1.79 -1.03 -1.61", "S -1.78 -1.03 1.61", "W 1.73 -2.75 0.00", "W -1.52 2.87 0.00", "W -1.68 -2.78 0.00", "W -3.25 -0.06 0.00", "W 3.29 0.00 0.00", "W 1.64 2.85 0.00"]}, {"charge": 0, "method": "HSE06", "net_spin_μB": 2, "structure": "One Cd lies on a site of W, with 6 S at 2.61 Å and 6 W at 3.26 Å.", "largest_moments_μB": ["W 0.25", "W 0.25", "W 0.23", "W 0.23", "W 0.20", "W 0.20", "Cd 0.06"], "Bader_charges_e": ["Cd +0.91"], "one_electron_levels_in_the_gap_eV": {"HSE06": ["0.50 (×2): up, filled, 58% on W, 39% on S", "1.11: up, empty, 59% on W, 37% on S", "2.20: up, empty, 74% on W, 25% on S", "1.24 (×2): down, empty, 58% on W, 38% on S", "1.72: down, empty, 62% on W, 35% on S"], "r²SCAN+rVV10 with spin–orbit coupling": ["0.32 (×2): filled", "0.60 (×2): empty", "0.87 (×2): empty"]}, "nearest_atoms": ["Cd 0.00 0.00 0.00", "S 1.78 -1.03 1.61", "S 1.78 -1.03 -1.61", "S 0.01 2.06 -1.60", "S -1.78 -1.03 -1.61", "S 0.01 2.06 1.60", "S -1.78 -1.03 1.60", "W -3.25 -0.07 0.00", "W -1.57 2.85 0.00", "W 1.68 -2.79 0.00", "W 3.26 -0.06 0.00", "W -1.68 -2.80 0.00", "W 1.58 2.85 0.00"], "next_states_found": [{"higher_by_eV": {"HSE06": 0.01}, "net_spin_μB": 0, "structure": "One Cd lies on a site of W, with 6 S at 2.59 (×2) and 2.61 (×4) Å and 6 W at 3.23 (×2) and 3.26 (×4) Å. Its moments are opposed (a broken-symmetry state), so this isn't a true gap between multiplets."}]}, {"charge": -1, "method": "HSE06", "net_spin_μB": 1, "structure": "One Cd lies on a site of W, with 6 S at 2.60 Å and 6 W at 3.25 (×2) and 3.26 (×4) Å.", "largest_moments_μB": ["W 0.31", "W 0.31", "W 0.29", "W 0.29", "W -0.27", "W -0.27", "S 0.05"], "Bader_charges_e": ["Cd +0.93"], "one_electron_levels_in_the_gap_eV": {"HSE06": ["0.63: up, filled, 55% on W, 42% on S", "0.73: up, filled, 58% on W, 39% on S", "1.62: up, empty, 61% on W, 36% on S", "0.02: down, filled, 87% on S, 7% on W, 6% on Cd", "0.68: down, filled, 56% on W, 41% on S", "1.50: down, empty, 59% on W, 38% on S", "1.83: down, empty, 62% on W, 35% on S"], "r²SCAN+rVV10 with spin–orbit coupling": ["0.39: filled", "0.48: filled", "0.58: filled", "0.90: empty", "0.99: empty", "1.16: empty"]}, "charge_correction_eV": 0.81, "nearest_atoms": ["Cd 0.00 0.00 0.00", "S -1.77 -1.03 -1.60", "S -1.77 -1.03 1.60", "S 1.76 -1.03 -1.60", "S 1.76 -1.03 1.60", "S 0.00 2.04 -1.62", "S 0.00 2.04 1.62", "W 1.58 2.83 0.00", "W -1.59 2.83 0.00", "W -1.66 -2.81 0.00", "W 1.65 -2.81 0.00", "W 3.26 -0.07 0.00", "W -3.26 -0.07 0.00"], "next_states_found": [{"higher_by_eV": {"HSE06": 0.04}, "net_spin_μB": 3, "structure": "One Cd lies on a site of W, with 6 S at 2.59 Å and 6 W at 3.26 Å."}]}, {"charge": -2, "method": "HSE06", "net_spin_μB": 0, "structure": "One Cd lies on a site of W, with 6 S at 2.59 (×4) and 2.61 (×2) Å and 6 W at 3.25 (×4) and 3.27 (×2) Å.", "largest_moments_μB": ["W 0.33", "W -0.33", "W 0.18", "W -0.18", "W -0.13", "W 0.13"], "Bader_charges_e": ["Cd +0.95"], "one_electron_levels_in_the_gap_eV": {"HSE06": ["0.11: up, filled, 87% on S, 7% on W, 6% on Cd", "0.19: up, filled, 87% on S, 7% on W, 6% on Cd", "0.90: up, filled, 55% on W, 42% on S", "1.06: up, filled, 58% on W, 38% on S", "1.83: up, empty, 60% on W, 36% on S", "0.11: down, filled, 87% on S, 7% on W, 6% on Cd", "0.19: down, filled, 87% on S, 7% on W, 6% on Cd", "0.90: down, filled, 55% on W, 42% on S", "1.06: down, filled, 58% on W, 38% on S", "1.84: down, empty, 60% on W, 36% on S"], "r²SCAN+rVV10 with spin–orbit coupling": ["0.04 (×4): filled", "0.71 (×2): filled", "0.87 (×2): filled", "1.15 (×2): empty"]}, "charge_correction_eV": 3.21, "nearest_atoms": ["Cd 0.00 0.00 0.00", "S -0.01 2.04 -1.61", "S 1.76 -1.02 -1.61", "S -0.01 2.03 1.61", "S 1.76 -1.02 1.61", "S -1.78 -1.03 1.60", "S -1.78 -1.03 -1.61", "W 3.25 -0.02 0.00", "W 1.61 2.82 0.00", "W 1.67 -2.79 0.00", "W -1.58 2.84 0.00", "W -3.27 -0.06 0.00", "W -1.69 -2.80 0.00"], "next_states_found": [{"higher_by_eV": {"HSE06": 0.07}, "net_spin_μB": 2, "structure": "One Cd lies on a site of W, with 6 S at 2.58 (×4) and 2.61 (×2) Å and 6 W at 3.26 Å."}]}], "run_times": ["r²SCAN+rVV10 single point in our DFT code (48 atoms): 13 s on 4 vCPUs (AMD EPYC).", "r²SCAN+rVV10 rough relaxations of the search, up to eight in turn, in our DFT code, 17 runs (48 atoms): 32 to 1,274 s each on 4 vCPUs (AMD EPYC, Intel Xeon).", "relaxations with a learned potential, and not DFT (48 atoms): 10 s on one shared H100.", "relaxations with the learned potential PET-MAD, and not DFT (48 atoms): 87 s on 16 vCPUs (AMD EPYC).", "r²SCAN+rVV10 single point in our DFT code, 7 runs (108 atoms): 21 to 266 s each on 16 vCPUs (AMD EPYC, AMD EPYC 9755, Intel Xeon).", "r²SCAN+rVV10 relaxation in our DFT code, 9 runs (108 atoms): 110 to 291 s each on 16 vCPUs (AMD EPYC, Intel Xeon).", "HSE06 single point in our DFT code (108 atoms): 15 s on one H200.", "HSE06 relaxation in our DFT code, 11 runs (108 atoms): 11 to 27 s each on one H100.", "HSE06 search for a lower electronic state in our DFT code, 5 runs (108 atoms): 30 to 43 s each on one H100.", "r²SCAN+rVV10 search for a lower electronic state in our DFT code, 6 runs (108 atoms): 280 to 3,743 s each on 16 vCPUs (AMD EPYC, AMD EPYC 9755, Intel Xeon).", "screened hybrid single point in our DFT code (108 atoms): 20 s on one H200.", "screened hybrid single point with a search for a lower electronic state in our DFT code, 5 runs (108 atoms): 30 to 115 s each on one H100.", "rev-vdW-DF2 single point in our DFT code (108 atoms): 19 s on 16 vCPUs (AMD EPYC).", "rev-vdW-DF2 relaxation with a search for a lower electronic state in our DFT code, 5 runs (108 atoms): 74 to 246 s each on 16 vCPUs (AMD EPYC, AMD EPYC 9755, Intel Xeon).", "r²SCAN+rVV10 spin–orbit single point in our DFT code (108 atoms): 9 s on one H200.", "r²SCAN+rVV10 spin–orbit single point with a search for a lower electronic state in our DFT code, 5 runs (108 atoms): 15 to 116 s each on one H100."]}